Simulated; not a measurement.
{"formula": "LaMg5Rh6", "space_group": "Cmmm", "property": "plasma frequency and Fermi velocity", "method": {"name": "r²SCAN", "program": "The DFT code and BoltzTraP2 26.3.1", "known_error": "In our tests on 28 metals, its plasma frequencies missed the measured ones by 13% in the median and were mostly too high, most of all in the magnets Fe and FeSn, at 1.7 and 2.6 times the measured."}, "notes": ["BoltzTraP2 interpolated the bands from 192 irreducible k-points. The sums over the Fermi surface are at 300 K, without spin–orbit coupling. The plasma frequency is Drude's, unscreened. All electrons are taken to have one mean free path λ, which isn't calculated. Correlations that make electrons heavier are left out."], "values": {"plasma_frequency_eV": 4.32, "rms_fermi_velocity_1e5_m_per_s": 5.09, "resistivity_times_mean_free_path_1e-16_ohm_m2": 13.8, "lowest_plasma_frequency_eV": 4.23, "highest_plasma_frequency_eV": 4.49, "resistivity_times_mean_free_path_along_best_axis_1e-16_ohm_m2": 12.4, "resistivity_times_mean_free_path_along_worst_axis_1e-16_ohm_m2": 14.7}, "structure": {"cell": {"a": 4.473, "b": 13.408, "c": 6.387}, "sites": [["La", "2a", 0, 0, 0], ["Mg", "2d", 0, 0, 0.5], ["Mg", "4i", 0, 0.3257, 0], ["Mg", "4j", 0, 0.3328, 0.5], ["Rh", "4l", 0, 0.5, 0.2627], ["Rh", "8n", 0, 0.1696, 0.2578]], "relaxed_in": "r²SCAN", "starting_structure": "a calculated one from the Alexandria database"}, "ground_state": {"method": "r²SCAN", "program": "dft", "energy_above_hull_meV_per_atom": 21, "magnetic_order": "none"}, "notes_on_the_results": {"notes": ["The plasma frequency is 4.49 eV along c, 4.23 along b and 4.23 along a, with a root mean square of 4.32. On their own k-mesh, these sums have 0.44 states per eV and atom at the Fermi level.", "The resistivity times λ is 12.4 × 10⁻¹⁶ Ω m² along c, 14.6 along a and 14.7 along b, with a harmonic mean of 13.8."]}, "run_times": {"this_property": ["r²SCAN single point with band energies, 3 runs (12 atoms, 216 k-points): from 11 s (bands at 83 k-points) to 16 s (bands at 320 k-points) on 16 vCPUs (AMD EPYC), summing to 39 s.", "BoltzTraP2, band interpolation and Boltzmann transport, 2 runs (12 atoms, 7 bands): 5 s (83 irreducible k-points) and 6 s (192 irreducible k-points) on 4 vCPUs (AMD EPYC).", "Together these used 11 vCPU-minutes."]}}